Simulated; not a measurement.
{"formula": "Ba2InGa2As4", "space_group": "C2/m", "property": "plasma frequency and Fermi velocity", "method": {"name": "r²SCAN+rVV10", "program": "The DFT code and BoltzTraP2 26.3.1", "known_error": "In our tests on 28 metals, its plasma frequencies missed the measured ones by 13% in the median and were mostly too high, most of all in the magnets Fe and FeSn, at 1.7 and 2.6 times the measured."}, "notes": ["BoltzTraP2 interpolated the bands from 262 irreducible k-points. The sums over the Fermi surface are at 300 K, without spin–orbit coupling. The plasma frequency is Drude's, unscreened. All electrons are taken to have one mean free path λ, which isn't calculated. Correlations that make electrons heavier are left out."], "values": {"plasma_frequency_eV": 2.62, "rms_fermi_velocity_1e5_m_per_s": 5.3, "resistivity_times_mean_free_path_1e-16_ohm_m2": 39.9, "lowest_plasma_frequency_eV": 1.47, "highest_plasma_frequency_eV": 3.72, "resistivity_times_mean_free_path_along_best_axis_1e-16_ohm_m2": 21.1, "resistivity_times_mean_free_path_along_worst_axis_1e-16_ohm_m2": 103}, "structure": {"cell": {"a": 16.157, "b": 4.171, "c": 7.521, "beta": 111.2}, "sites": [["Ba", "4i", 0.1278, 0, 0.5448], ["In", "2a", 0, 0, 0], ["Ga", "4i", 0.3294, 0, 0.018], ["As", "4i", 0.2097, 0, 0.1835], ["As", "4i", 0.482, 0, 0.2432]], "relaxed_in": "r²SCAN+rVV10", "starting_structure": "a calculated one from the Alexandria database"}, "ground_state": {"method": "r²SCAN+rVV10", "program": "dft", "energy_above_hull_meV_per_atom": 107, "magnetic_order": "none"}, "notes_on_the_results": {"notes": ["The plasma frequency is 3.72 eV along b, 2.16 at 19° from a and 1.47 at 19° from the normal to the ab plane, with a root mean square of 2.62. On their own k-mesh, these sums have 0.25 states per eV and atom at the Fermi level.", "The resistivity times λ is 21.1 × 10⁻¹⁶ Ω m² along b, 55.5 at 5° from [10−1] and 103 at 26° from the normal to the ab plane, with a harmonic mean of 39.9."]}, "run_times": {"this_property": ["r²SCAN+rVV10 single point with band energies, 3 runs (9 atoms, 200 k-points): from 8 s (bands at 112 k-points) to 25 s (bands at 320 k-points) on 16 vCPUs, summing to 41 s.", "BoltzTraP2, band interpolation and Boltzmann transport, 2 runs (9 atoms, 4 bands): 2 s (262 irreducible k-points) and 3 s (112 irreducible k-points) on 4 vCPUs (Intel Xeon).", "Together these used 11 vCPU-minutes."]}}